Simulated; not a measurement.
{"formula": "Ag2Cr3NbS8", "space_group": "C2", "property": "spontaneous polarisation and its reversal", "method": {"name": "r²SCAN, with a search for a non-polar structure from which the Berry phase could be followed, at 0 K", "program": "The DFT code, with our own scripts for that search", "known_error": "The error of these figures isn't known, since our tests against measurement counted no such run."}, "notes": ["The search went on to far references, which take a large shear, or a shift of over 1.2 Å for some atom or 0.56 Å as a root mean square.", "Of five far references that were found, DFT was given only the one that a learned potential, PET-OMat, chose after relaxing each itself. No value here is the potential's.", "References were sought only in the crystal's primitive cell. An antipolar order that needs a larger cell wasn't tried, and could lie far lower, even below the crystal.", "The remaining notes are on the crystal's structure and ground state.", "r²SCAN can choose the wrong magnetic order, or give one to a crystal that really has none."], "caution": "The crystal's structure or ground state is in some doubt; see the notes after the results.", "structure": {"cell": {"a": 12.443, "b": 7.289, "c": 7.247, "beta": 124.69}, "sites": [["Ag", "4c", 0.1299, 0, 0.8757], ["Cr", "2a", 0, 0.4804, 0], ["Cr", "4c", 0.2494, 0.2348, 0.4968], ["Nb", "2b", 0, 0.5196, 0.5], ["S", "4c", 0.0083, 0.719, 0.2501], ["S", "4c", 0.0158, 0.2645, 0.2657], ["S", "4c", 0.2342, 0.4863, 0.2673], ["S", "4c", 0.2386, 0.4806, 0.712]], "relaxed_in": "r²SCAN", "starting_structure": "a calculated one from the Materials Project"}, "values": {"spontaneous_polarisation_μC_per_cm2": null, "switching_barrier_upper_bound_meV_per_atom": null, "polar_well_depth_upper_bound_meV_per_atom": null, "ideal_switching_field_upper_bound_MV_per_cm": null}, "ground_state": {"method": "r²SCAN", "program": "dft", "energy_above_hull_meV_per_atom": 12, "magnetic_order": "ferromagnetic", "kind_of_order_is_decided_in_this_method": false}, "notes_on_the_results": {"notes": ["No polarisation or barrier is given. The reference is a non-polar structure halfway to the reversed crystal, but it came out with no gap, or one under 0.15 eV, which in a magnet may be a failing of the calculation. Each atom is taken straight to a nearby place of its kind in the reversed copy, so routes on which a group turns far, and most on which layers slide, aren't tried.", "Relaxed with its symmetry held, the reference has space group R-3m, and came out 2.9 meV per atom above the crystal.", "With its own axes and origin, it has a = 7.308 Å and c = 17.527 Å, with Ag at 6c (0, 0, 0.3728), Cr at 9d (0.5, 0, 0.5), Nb at 3a (0, 0, 0), S at 6c (0, 0, 0.2338) and S at 18h (0.1515, 0.8485, 0.0886).", "This reference did relax, but we give no depth for the polar well where a calculation on its route failed or is in doubt.", "A far one, in space group C222, lies 376 meV per atom above the crystal. It gives no polarisation, since it came out with no gap, or one under 0.15 eV, which in a magnet may be a failing of the calculation.", "The remaining notes are on the crystal's structure and ground state.", "The magnetic order is undecided, since the lowest states are too close to rank with confidence.", "The gap depends on the order: in r²SCAN and on the same k-points, another state, with opposed spins and no net moment, has a gap that is 0.06 eV wider.", "Calculated moments can open a gap as narrow as this crystal's in one that is really a metal, as r²SCAN's do in TaSe₂, though a real gap may also be wider."]}, "run_times": {"this_property": ["r²SCAN relaxation, 4 runs (14 atoms, spin-polarised): from 14 s (5×5×5 k-mesh, 4 steps) to 52 s (150 k-points, 7 steps) on 16 vCPUs (AMD EPYC), summing to 2.0 min.", "r²SCAN single point, 2 runs (14 atoms, spin-polarised): 12 s (7×7×7 k-mesh) and 26 s (360 k-points) on 16 vCPUs (AMD EPYC).", "r²SCAN single point with band energies, 7 runs (14 atoms, 7×7×7 k-mesh, spin-polarised): from 11 s (bands at 3 k-points) to 31 s (bands at 101 k-points) on 16 vCPUs (AMD EPYC), summing to 2.3 min.", "The learned potential PET-OMat, screening of polarisation-switching paths (14 atoms, 5 paths): 22 s on 4 vCPUs (AMD EPYC).", "Together these used 82 vCPU-minutes."]}}